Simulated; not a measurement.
{"film": "amorphous Si₃N₄", "guest": "Cu", "method": "Plane-wave PAW DFT in our DFT code, at Γ, in fixed periodic cells with one added atom of the guest. Many starts were proposed by a learned potential, and r²SCAN found every structure here, with a cutoff of 330 eV, coarse grids and a held total spin. Energies are single points at those structures, with a free spin and the program's search for lower electronic states, in r²SCAN, r²SCAN+rVV10 and PBEsol at 570 eV, and in HSE06 and DD-PBE0 at 510 eV. (The cutoffs are smooth, and the program's warnings quote their upper ends, 10% higher.) Another method may prefer another site, spin or path than r²SCAN's. DD-PBE0 is PBE0 with 1/ε∞ of exact exchange, here 0.24. A full shell with a wide gap was tested for a magnetic state only in r²SCAN. There is no spin–orbit coupling, and no thermal or zero-point term. A cell's highest filled and lowest empty Kohn–Sham levels are given where they lie at the guest, shifted for its images, which can put them outside the gap.", "cells": "The film is modelled by 6 periodic cells, with no surface, which were chosen from 32 for a low energy, a wide gap and few dangling bonds. First learned NEP potentials quenched them from the melt at a median rate of about 20 K/ps and a chosen density, with springs against gas molecules, and the learned PET-MAD-S 1.6 annealed those. r²SCAN, in an earlier build of our DFT code, then aged each by keeping whichever of over 100 local disturbances lowered it, and r²SCAN+rVV10 relaxed it to zero stress. This record uses 4 of them.", "check_against_measurements": "We found no measured energy of solution or charge level to check these against. Ten ions' bonds in silica, two silicate glasses and As₂Se₃ were a mean of 3.7% from those in X-ray absorption, and mostly too long, which missed our mark of 3%. The measured ions have compensating charges nearby, which these lack, and six are in a glass of another composition.", "known_errors": "Cells scatter by a median 0.14 eV, and in 10 trials another seed's first search moved the stablest energy by a mean of 0.15 eV (each about 6% of a typical one), and at worst by 0.65 eV. In cells four times as large, 9 energies at charge +1 moved by a mean of 0.02 eV (about 1%), 16 at +2 by 0.10 eV (2%), and 10 at higher charges by 0.25 eV (5%), and at worst by 0.53 eV. About a tenth of charged sites have a potential that is centred away from the guest, and can be further off. VASP's r²SCAN, at the same structures, differed from 21 energies of solution by a mean of 0.04 eV (1.5%). A search twice as hard found a site over 0.1 eV lower for 16 of 81 charges, and ended that much higher for 3. Real films have rarer and deeper sites, and other defects, than a few small cells do, and their density may differ.", "film_alone": {"atoms_in_a_cell": {"N": 64, "Si": 48}, "density_g_per_cm3": 3.08, "r²SCAN_permittivity_at_Γ_as_a_median_of_three_cells": {"static": 8.44, "optical": 4.11}, "gap_at_Γ_eV": {"r²SCAN": 3.44, "r²SCAN+rVV10": 3.4, "PBEsol": 2.91, "HSE06": 4.31, "DD-PBE0": 4.98}, "flaws_summed_over_these_cells": {"N with 4 bonds": 14, "N with 2 bonds": 8, "Si with 5 bonds": 6}}, "definitions": "An energy of solution is that of moving one atom from its own crystal (fcc Cu, relaxed in each semilocal method on a dense mesh), or from the vacuum, to the lowest site found in a cell. Any electrons go to or from the middle of that method's gap. A real contact sets another Fermi level, and each eV higher adds the charge × 1 eV, so a negative energy needn't mean that the metal dissolves. A charge is the whole cell's, and needn't be the guest's oxidation state. Its images are corrected by Kumagai and Oba's scheme. Charges from −1 to +2 were tried. A learned potential relaxed over 100 starts in a cell, in its voids and its bonds, and at each charge r²SCAN relaxed the lowest few and some others. In cell 2 r²SCAN also started from low sites found there for Zn. In cell 1 r²SCAN also started from low sites found there for Cr. The guest replaces no atom, so a slow reaction with the film could end lower. A charge has values only if r²SCAN leaves no loose electron, hole or spin in the film in at least half of the cells, though the film's own bonds may take up or give a pair of electrons. A level under 0 or over the gap lies in a band. Two of the film's atoms count as bonded up to 0.33 Å over their covalent radii's sum, unless both are Si, Ge, B or P and they share two or more N, O or C neighbours. A bond is listed as broken or made only if their distance also changes by over 0.5 Å, and a metal's contacts with metals, Si or Ge aren't listed.", "stablest_charge_at_mid-gap": {"r²SCAN": "+1", "r²SCAN+rVV10": "+1", "PBEsol": "+1", "HSE06": "+1", "DD-PBE0": "+1"}, "its_mean_energy_of_solution_eV": {"from_its_crystal": {"r²SCAN": 0.91, "r²SCAN+rVV10": 0.81, "PBEsol": 0.72}, "from_the_free_atom": {"r²SCAN": -2.99, "r²SCAN+rVV10": -3.32, "PBEsol": -3.35, "HSE06": -2.58, "DD-PBE0": -2.6}}, "references'_moments_μB": {"the_free_atom": 1.0}, "mean_charge_levels_over_the_valence_edge_eV": {"r²SCAN": {"+2/+1": 0.08, "+1/−1": 2.05}, "r²SCAN+rVV10": {"+2/+1": 0.08, "+1/−1": 2.04}, "PBEsol": {"+2/+1": -0.15, "+1/−1": 1.87}, "HSE06": {"+2/+1": 0.61, "+1/−1": 2.71}, "DD-PBE0": {"+2/+1": 0.94, "+1/−1": 3.04}}, "methods_agree_on": {"the_stablest_charge": true, "the_sign_from_its_crystal": true, "the_sign_from_the_free_atom": true}, "by_charge": {"−1": {"mean_from_its_crystal_eV": {"r²SCAN": 1.57, "r²SCAN+rVV10": 1.49, "PBEsol": 1.55}, "mean_from_the_free_atom_eV": {"r²SCAN": -2.32, "r²SCAN+rVV10": -2.64, "PBEsol": -2.53, "HSE06": -1.47, "DD-PBE0": -1.49}, "r²SCAN_lowest_sites": {"cell 1": {"from_its_crystal_eV": 1.2, "charge_correction_in_that_eV": 0.16, "film's_bonds_changed": {"broken": {"Si–N": 1}}, "neighbours_Å": "Si 2.25, N 2.33, N 2.42, N 2.53", "guest's_Bader_charge_e": 0.28, "cell's_moment_μB": 0, "highest_filled_level": {"over_the_film's_valence_edge_eV": 1.35, "share_on_the_guest": 0.55}, "atoms_within_3.6_Å_of_the_guest_xyz": "Si -2.11 0.80 -0.03; N 1.34 1.51 -1.15; N 1.92 -1.43 0.35; N 0.33 2.11 1.36; N 0.63 -0.37 2.66; Si 1.05 -1.84 1.87; N -1.78 1.99 -1.26; N -0.44 -2.60 1.44; Si 1.35 1.18 2.45; Si 1.04 2.86 -0.04; Si 0.95 1.09 -2.83; N -0.65 0.53 -3.16; N -1.91 -2.43 -1.17; Si -0.75 -3.27 -0.13; Si -1.26 2.35 2.17; Si 2.19 -2.62 -0.94; N 2.91 0.71 1.90; Si 3.42 -0.60 0.80; N -2.63 2.14 1.18"}, "cell 2": {"from_its_crystal_eV": 2.29, "charge_correction_in_that_eV": 0.19, "film's_bonds_changed": {"broken": {"Si–N": 2}}, "neighbours_Å": "N 1.94, N 1.98, Si 2.27, Si 2.28, N 2.60, Si 2.80", "guest's_Bader_charge_e": 0.29, "cell's_moment_μB": 0, "highest_filled_level": {"over_the_film's_valence_edge_eV": 1.59, "share_on_the_guest": 0.32}, "lowest_empty_level": {"over_the_film's_valence_edge_eV": 3.47, "share_on_the_guest": 0.22}, "atoms_within_3.6_Å_of_the_guest_xyz": "N 1.55 1.01 -0.56; N -1.46 1.19 0.61; Si -1.03 -0.15 -2.02; Si -1.33 -1.82 -0.35; N 1.34 0.49 2.17; N 0.22 -2.64 -0.54; Si 1.22 -1.76 -1.81; Si -1.54 2.34 -0.59; Si 1.36 2.59 -0.06; N -1.41 1.52 -2.14; N 0.31 -0.78 -2.93; Si -2.47 0.70 1.79; Si 3.03 0.27 -0.78; N -2.18 -1.45 -1.87; Si 2.64 -0.59 1.88; N -0.18 3.35 -0.31; N 2.39 -2.16 1.14; Si 0.11 0.43 3.39; Si 0.98 -3.14 0.96; N -0.01 -2.64 2.30; N 2.89 -1.28 -1.55"}, "cell 3": {"from_its_crystal_eV": 2.04, "charge_correction_in_that_eV": 0.15, "film's_bonds_changed": {"broken": {"Si–N": 1}, "made": {"Si–Si": 1}}, "neighbours_Å": "N 1.93, N 2.04", "guest's_Bader_charge_e": 0.59, "cell's_moment_μB": 0, "atoms_within_3.6_Å_of_the_guest_xyz": "N 0.99 -0.73 1.48; N -0.95 0.38 -1.76; N 1.05 -1.56 -1.87; Si -0.58 -1.31 -2.25; Si -0.30 -0.94 2.51; N -2.74 -0.58 0.11; Si 0.20 1.46 -2.50; N -1.24 0.49 2.70; Si -2.19 -2.08 0.04; N 1.49 2.11 -1.72; N -1.09 -2.42 1.62; N -1.46 -2.55 -1.48; N 2.76 1.87 0.42; Si 2.25 -1.83 1.82; Si 2.98 1.44 -1.22; Si 1.82 -2.86 -1.01"}, "cell 4": {"from_its_crystal_eV": 0.76, "charge_correction_in_that_eV": 0.01, "film's_bonds_changed": {"broken": {"Si–N": 1}}, "neighbours_Å": "N 1.95, N 1.97, N 2.55, N 2.57", "guest's_Bader_charge_e": 0.59, "cell's_moment_μB": 0, "atoms_within_3.6_Å_of_the_guest_xyz": "N 1.46 0.77 1.05; N -1.75 -0.16 -0.87; N 1.81 0.72 -1.65; N 0.38 -2.42 0.79; Si 2.20 1.54 -0.19; Si -2.76 0.72 0.37; Si 1.05 0.72 2.65; Si -1.77 1.08 -2.19; N -2.37 0.34 2.03; Si -1.97 -1.82 -1.68; N 0.57 -0.85 3.02; N -2.12 2.29 0.74; N 1.38 -2.00 -2.15; N -0.38 1.92 -2.68; Si 1.08 -3.05 -0.74; Si -1.27 -2.80 1.44; Si 2.54 -0.70 -2.15; Si 1.33 -2.17 2.26; N 1.60 3.01 -0.76; Si 1.33 2.27 -2.34; Si -1.79 1.94 2.39"}}}, "+1": {"mean_from_its_crystal_eV": {"r²SCAN": 0.91, "r²SCAN+rVV10": 0.81, "PBEsol": 0.72}, "mean_from_the_free_atom_eV": {"r²SCAN": -2.99, "r²SCAN+rVV10": -3.32, "PBEsol": -3.35, "HSE06": -2.58, "DD-PBE0": -2.6}, "r²SCAN_lowest_sites": {"cell 1": {"from_its_crystal_eV": 1.16, "charge_correction_in_that_eV": 0.09, "film's_bonds_changed": {"broken": {"Si–N": 6}, "made": {"Si–N": 8}}, "neighbours_Å": "N 1.84, N 1.89", "guest's_Bader_charge_e": 0.59, "cell's_moment_μB": 0, "highest_filled_level": {"over_the_film's_valence_edge_eV": -0.11, "share_on_the_guest": 0.63}, "atoms_within_3.6_Å_of_the_guest_xyz": "N 1.42 1.10 -0.43; N -1.44 -1.22 0.13; Si -1.56 -1.20 -1.65; Si 2.50 0.58 0.72; N 1.98 -0.68 1.85; N -1.08 0.13 -2.59; Si -2.72 -0.37 1.03; N -0.28 2.97 0.36; Si 1.82 1.47 -2.02; Si 0.31 -0.88 -3.02; N -2.68 1.40 0.94; N -0.32 -2.28 -2.20; Si -1.12 -2.96 0.61; N 1.73 0.01 -2.90; N -0.24 0.50 3.48; Si -1.65 2.82 1.32"}, "cell 2": {"from_its_crystal_eV": 0.85, "charge_correction_in_that_eV": 0.01, "film's_bonds_changed": {"broken": {"Si–N": 3}, "made": {"Si–N": 3}}, "neighbours_Å": "N 1.94, N 1.94, N 2.13", "guest's_Bader_charge_e": 0.63, "cell's_moment_μB": 0, "highest_filled_level": {"over_the_film's_valence_edge_eV": 1.08, "share_on_the_guest": 0.71}, "atoms_within_3.6_Å_of_the_guest_xyz": "N -0.40 0.38 -1.86; N -0.74 -0.96 1.52; N 2.12 0.06 0.24; N 0.50 2.49 0.96; Si 2.05 1.71 0.90; Si -1.85 -0.38 -2.13; Si 0.55 1.61 -2.31; N -1.88 -1.85 -1.14; Si -0.85 -2.69 1.22; N 0.33 -3.10 0.00; Si -2.11 -0.37 2.38; Si -0.45 -2.80 -1.50; Si 3.02 0.10 -1.28; Si -0.63 2.30 2.28; Si 2.71 -1.22 1.49; N -2.01 1.33 2.37; N 1.71 -0.93 2.84; N 2.20 1.03 -2.44; Si 0.01 -1.37 3.17"}, "cell 3": {"from_its_crystal_eV": 0.93, "charge_correction_in_that_eV": 0.21, "film's_bonds_changed": "none", "neighbours_Å": "N 1.79, N 1.87, N 2.60", "guest's_Bader_charge_e": 0.56, "cell's_moment_μB": 0, "highest_filled_level": {"over_the_film's_valence_edge_eV": -0.25, "share_on_the_guest": 0.61}, "atoms_within_3.6_Å_of_the_guest_xyz": "N -0.73 -1.50 0.64; N 1.13 1.42 -0.41; N -0.35 1.84 1.81; Si 1.33 0.91 -2.07; Si 0.07 2.66 0.30; Si 0.59 -2.49 1.02; N -0.21 1.58 -2.51; Si 2.78 1.15 0.21; Si -2.04 -1.51 1.66; N 1.26 -2.69 -0.61; N 2.44 0.69 1.85; N 1.59 -0.70 -2.73; Si 2.40 -1.66 -1.45; N 3.17 -0.25 -0.77; Si 1.15 1.42 2.73; N 1.50 -1.85 2.41; N -0.66 -2.05 -2.67; Si -2.01 1.44 2.38; N -2.93 -0.04 1.87"}, "cell 4": {"from_its_crystal_eV": 0.72, "charge_correction_in_that_eV": 0.2, "film's_bonds_changed": "none", "neighbours_Å": "N 1.94, N 1.94, N 2.54", "guest's_Bader_charge_e": 0.6, "cell's_moment_μB": 0, "highest_filled_level": {"over_the_film's_valence_edge_eV": 0.24, "share_on_the_guest": 0.65}, "atoms_within_3.6_Å_of_the_guest_xyz": "N 1.47 0.73 1.04; N -1.72 -0.20 -0.89; N 1.84 0.63 -1.64; N 0.36 -2.50 0.82; Si 2.25 1.46 -0.19; Si -2.75 0.61 0.39; Si 1.05 0.64 2.64; Si -1.68 1.08 -2.21; Si -1.94 -1.87 -1.66; N -2.16 2.19 0.78; N 0.55 -0.92 3.00; N -2.41 0.23 2.07; N 1.37 -2.07 -2.13; Si 0.99 -3.12 -0.71; N -0.27 1.98 -2.69; Si 2.56 -0.81 -2.12; Si 1.32 -2.25 2.26; Si 1.43 2.14 -2.33; Si -1.28 -2.88 1.47; N 1.67 2.95 -0.81; Si -1.81 1.84 2.42; N -0.18 1.80 3.10"}}}, "+2": {"mean_from_its_crystal_eV": {"r²SCAN": 2.55, "r²SCAN+rVV10": 2.43, "PBEsol": 2.33}, "mean_from_the_free_atom_eV": {"r²SCAN": -1.35, "r²SCAN+rVV10": -1.7, "PBEsol": -1.74, "HSE06": -1.03, "DD-PBE0": -1.04}, "r²SCAN_lowest_sites": {"cell 1": {"from_its_crystal_eV": 2.93, "charge_correction_in_that_eV": 0.63, "film's_bonds_changed": {"broken": {"Si–N": 6}, "made": {"Si–N": 8}}, "neighbours_Å": "N 1.87, N 1.99, N 2.27, N 2.39, N 2.52", "guest's_Bader_charge_e": 0.97, "cell's_moment_μB": 1.0, "guest's_Hirshfeld_moment_μB": 0.52, "lowest_empty_level": {"over_the_film's_valence_edge_eV": 0.01, "share_on_the_guest": 0.5}, "atoms_within_3.6_Å_of_the_guest_xyz": "N 1.83 -0.05 -0.39; N 0.26 1.91 0.49; N -0.91 -2.06 0.25; N -2.11 0.49 1.02; N -0.53 -0.74 -2.35; Si -1.16 1.95 1.51; Si -1.05 -2.12 -1.50; Si -2.23 -1.31 1.17; Si 2.91 -0.40 0.82; Si 2.34 0.53 -1.92; Si 0.61 2.79 -1.18; N 1.09 1.66 -2.41; Si 2.01 2.36 0.94; Si 0.83 -1.77 -2.87; N 2.45 -1.61 1.99"}, "cell 2": {"from_its_crystal_eV": 2.08, "charge_correction_in_that_eV": 0.43, "film's_bonds_changed": {"broken": {"Si–N": 3}, "made": {"Si–N": 3}}, "neighbours_Å": "N 1.89, N 1.90, N 2.09, N 2.61", "guest's_Bader_charge_e": 0.97, "cell's_moment_μB": 1.0, "guest's_Hirshfeld_moment_μB": 0.55, "lowest_empty_level": {"over_the_film's_valence_edge_eV": 0.08, "share_on_the_guest": 0.53}, "atoms_within_3.6_Å_of_the_guest_xyz": "N -0.38 0.63 -1.74; N -0.69 -0.76 1.60; N 2.05 0.26 0.29; N -1.81 -1.56 -1.04; Si -1.83 -0.15 -2.10; N 0.36 -2.88 0.08; N 0.51 2.69 1.01; Si -0.81 -2.51 1.32; Si -0.41 -2.58 -1.43; Si 0.58 1.87 -2.26; Si 2.07 1.93 0.97; Si -2.08 -0.14 2.46; Si 3.04 0.31 -1.22; Si 2.74 -1.03 1.57; Si 0.06 -1.16 3.26; N -1.97 1.54 2.41; N 1.74 -0.72 2.92; N 2.21 1.24 -2.38; Si -0.60 2.53 2.35"}, "cell 3": {"from_its_crystal_eV": 2.91, "charge_correction_in_that_eV": 0.83, "film's_bonds_changed": "none", "neighbours_Å": "N 1.76, N 1.89, N 2.07", "guest's_Bader_charge_e": 0.86, "cell's_moment_μB": 1.0, "guest's_Hirshfeld_moment_μB": 0.46, "lowest_empty_level": {"over_the_film's_valence_edge_eV": -0.5, "share_on_the_guest": 0.45}, "atoms_within_3.6_Å_of_the_guest_xyz": "N -0.69 -1.60 0.29; N 1.14 1.25 -0.84; N -0.34 1.58 1.29; Si 0.09 2.55 -0.18; Si 0.61 -2.69 0.61; N 2.44 0.51 1.41; Si 1.19 1.25 2.32; Si 1.33 0.74 -2.50; Si -2.08 -1.70 1.24; Si 2.83 0.99 -0.21; Si -2.05 1.26 1.95; N 1.50 -2.02 1.98; N -0.21 1.41 -2.93; N 1.23 -2.85 -1.03; N -2.95 -0.21 1.43; N 0.47 0.11 3.36; N 3.16 -0.42 -1.20; Si 2.39 -1.83 -1.88"}, "cell 4": {"from_its_crystal_eV": 2.26, "charge_correction_in_that_eV": 0.74, "film's_bonds_changed": {"broken": {"Si–N": 1}, "made": {"Si–N": 1}}, "neighbours_Å": "N 1.90, N 1.98, N 2.00, N 2.24", "guest's_Bader_charge_e": 0.94, "cell's_moment_μB": 1.0, "guest's_Hirshfeld_moment_μB": 0.51, "highest_filled_level": {"over_the_film's_valence_edge_eV": -0.94, "share_on_the_guest": 0.24}, "lowest_empty_level": {"over_the_film's_valence_edge_eV": 0.24, "share_on_the_guest": 0.5}, "atoms_within_3.6_Å_of_the_guest_xyz": "N 0.88 -1.54 0.68; N -1.52 -0.37 1.22; N 0.35 1.94 -0.35; N 0.35 0.11 -2.21; Si 1.26 1.50 -1.86; Si 0.50 -2.72 -0.42; Si -2.31 -1.58 0.27; Si 1.49 -1.11 2.12; Si -1.31 2.39 -0.74; N -1.20 -2.49 -0.75; N -2.25 1.25 -1.57; Si -1.35 0.00 2.86; N 0.42 -0.02 3.23; Si 1.04 2.96 0.96; Si 1.34 -1.09 -2.92; N 1.30 -2.54 -1.96; N 2.89 1.35 -1.42; N -2.06 2.76 0.70; Si -1.78 0.44 -3.04"}}}}, "charges_with_no_value": {"0": "In r²SCAN much of the spin lies in the film, away from the guest, in most or all of the cells."}, "doubts": ["Some of these results are doubtful; see the notes after them."], "notes_on_the_results": {"doubts": ["At charge −1 in cell 1, the guest binds to or undoes a flaw of the cell's own (N with 4 bonds), which may hold some of the charge, and may be rarer in a real film.", "At charge −1 in cell 2, the guest binds to or undoes a flaw of the cell's own (N with 2 bonds, N with 4 bonds), which may hold some of the charge, and may be rarer in a real film.", "At charge −1 in cell 3, the guest binds to or undoes a flaw of the cell's own (N with 2 bonds, N with 4 bonds), which may hold some of the charge, and may be rarer in a real film.", "At charge −1 in cell 4, the guest binds to or undoes a flaw of the cell's own (N with 2 bonds, N with 4 bonds, Si with 5 bonds), which may hold some of the charge, and may be rarer in a real film.", "At charge +1 in cell 1, the guest binds to or undoes a flaw of the cell's own (N with 2 bonds, N with 4 bonds, Si with 5 bonds), which may hold some of the charge, and may be rarer in a real film.", "At charge +1 in cell 1, the film ends 0.45 eV lower in r²SCAN once the guest is taken out again, and that gain isn't counted.", "At charge +1 in cell 2, the guest binds to or undoes a flaw of the cell's own (N with 2 bonds, N with 4 bonds), which may hold some of the charge, and may be rarer in a real film.", "At charge +1 in cell 3, the guest binds to or undoes a flaw of the cell's own (N with 2 bonds), which may hold some of the charge, and may be rarer in a real film.", "At charge +1 in cell 4, the guest binds to or undoes a flaw of the cell's own (N with 2 bonds), which may hold some of the charge, and may be rarer in a real film.", "At charge +2 in cell 1, the guest binds to or undoes a flaw of the cell's own (N with 2 bonds, N with 4 bonds, Si with 5 bonds), which may hold some of the charge, and may be rarer in a real film.", "At charge +2 in cell 1, the film ends 0.45 eV lower in r²SCAN once the guest is taken out again, and that gain isn't counted.", "At charge +2 in cell 2, the guest binds to or undoes a flaw of the cell's own (N with 2 bonds, N with 4 bonds), which may hold some of the charge, and may be rarer in a real film.", "At charge +2 in cell 3, the guest binds to or undoes a flaw of the cell's own (N with 2 bonds), which may hold some of the charge, and may be rarer in a real film.", "At charge +2 in cell 4, the guest binds to or undoes a flaw of the cell's own (N with 2 bonds, Si with 5 bonds), which may hold some of the charge, and may be rarer in a real film."]}, "run_times": ["the guest's starting places, by geometry alone, 4 runs: 8 to 12 s each on 4 vCPUs (AMD EPYC).", "relaxations with a learned potential, and not DFT, 32 runs (113 atoms): 4 to 35 s each on one shared H100.", "relaxations at each charge, in r²SCAN at the searches' cutoff, in our DFT code, 4 runs (113 atoms): 53 to 68 s each on one H200.", "relaxations at each charge, in r²SCAN at the searches' cutoff, in our DFT code, 6 runs (113 atoms): 34 to 90 s each on 4 vCPUs (AMD EPYC 9755).", "relaxations of the film with the guest taken out, in r²SCAN at the searches' cutoff, in our DFT code, 8 runs (112 atoms): 90 to 204 s each on 4 vCPUs (AMD EPYC, AMD EPYC 9755).", "single points in r²SCAN, with the search for lower states, in our DFT code, 7 runs (112 atoms): 24 to 89 s each on 8 vCPUs (AMD EPYC, AMD EPYC 9755).", "single points in r²SCAN, then r²SCAN+rVV10, then PBEsol, with the search for lower states, in our DFT code, 16 runs (112 to 113 atoms): 47 to 233 s each on 8 vCPUs (AMD EPYC, AMD EPYC 9755, Intel Xeon).", "single points in HSE06, then DD-PBE0, with the search for lower states, in our DFT code, 12 runs (112 to 113 atoms): 13 to 29 s each on one H200.", "single points in HSE06, then DD-PBE0, with the search for lower states, in our DFT code, 4 runs (113 atoms): 15 to 55 s each on one H100.", "the free atom in r²SCAN, in our DFT code (1 atoms): 21 s on 8 vCPUs (AMD EPYC).", "the free atom in r²SCAN+rVV10, in our DFT code (1 atoms): 31 s on 8 vCPUs (AMD EPYC).", "the free atom in PBEsol, in our DFT code (1 atoms): 10 s on 8 vCPUs (AMD EPYC).", "the free atom in HSE06, in our DFT code (1 atoms): 35 s on 8 vCPUs (AMD EPYC).", "the free atom in DD-PBE0, in our DFT code (1 atoms): 29 s on 8 vCPUs (AMD EPYC).", "the guest's own crystal, relaxed in r²SCAN, in our DFT code (1 atoms): 8 s on 8 vCPUs (AMD EPYC).", "the guest's own crystal, relaxed in r²SCAN+rVV10, in our DFT code (1 atoms): 10 s on 8 vCPUs (AMD EPYC).", "the guest's own crystal, relaxed in PBEsol, in our DFT code (1 atoms): 7 s on 8 vCPUs (AMD EPYC)."]}